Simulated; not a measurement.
{"formula": "Ni2FeAsO6", "space_group": "R3", "property": "phonon spectrum", "method": {"name": "harmonic phonons by finite displacements in r²SCAN+U", "program": "The DFT code for the forces and phonopy 4.13 for the interpolation, with our own scripts for the force constants and sums", "known_error": "In our tests of r²SCAN on magnetic insulators, mostly with a U, the highest optical frequency at Γ, without any longitudinal shift, was typically 1% from the measured one and at worst 35% (17 crystals), and the entropy, which lacks the spins' part, up to 22% too low (4)."}, "notes": ["The force constants are from frozen waves at 4 distinct wavevectors, on a superlattice that is at least 9 Å across.", "The LO–TO splitting is from Born charges and ε∞ found by perturbation theory with PBEsol+U, on the crystal as relaxed in PBEsol+U, with a U of 3.5 eV on Fe and 6.2 eV on Ni, so the longitudinal modes and the highest frequency are less sure than the rest.", "The optical frequencies at Γ are without the shift of the longitudinal modes.", "On a superlattice under 10 Å across the displacements may be off by 5% or more, since it has few of the long waves on which they rest.", "The sums over the modes are given whether or not the crystal survives to each temperature, and leave out anharmonicity, thermal expansion and the spins' part.", "An instability between the calculated wavevectors could be missed, as could a weak one to a uniform strain.", "The Debye temperature is that of a Debye spectrum with the same mean frequency, and can lie far from the usual one, which rests on the sound waves.", "The dispersion's lines are in the reciprocal axes of the conventional cell, and run from Γ up to the wave that doubles the primitive cell. A point with * is interpolated, which is least sure for the lowest branches, and can make a real mode imaginary. At ζ = 0 the longitudinal modes have their shift for that direction. On a superlattice under 10 Å across, a low mode with * can be off by half or more, as one was in our test of HfVGe.", "Wavevectors q are in the reciprocal axes of the conventional cell.", "The remaining notes are on the crystal's structure and ground state.", "In our tests on oxides, the gap in r²SCAN with a U missed measured ones by 0.5 eV on average, and was about as often too wide as too narrow.", "r²SCAN+U can choose the wrong magnetic order, or give one to a crystal that really has none."], "values": {"has_imaginary_modes": false, "highest_frequency_cm-1": 715, "optical_frequencies_at_gamma_cm-1": [190, 227, 231, 231, 236, 236, 296, 296, 298, 335, 335, 375, 375, 387, 435, 435, 440, 470, 504, 504, 557, 557, 562, 607, 652, 652, 714], "highest_longitudinal_frequency_at_gamma_cm-1": 715, "frequencies_at_zone_boundary_cm-1": {"q = (0, 0, 3/2)": [122, 122, 160, 160, 187, 201, 239, 267, 267, 278, 300, 300, 351, 351, 378, 378, 387, 440, 449, 449, 483, 483, 552, 575, 579, 579, 635, 635, 696, 712], "q = (0, 1/2, 1)": [135, 151, 168, 184, 186, 190, 206, 223, 248, 266, 296, 317, 334, 356, 387, 394, 398, 421, 440, 483, 495, 510, 523, 538, 586, 599, 625, 645, 686, 702], "q = (1/2, 0, 1/2)": [136, 141, 151, 160, 192, 202, 251, 254, 263, 282, 288, 306, 322, 328, 369, 388, 411, 434, 442, 456, 497, 510, 517, 523, 569, 600, 628, 657, 702, 710]}, "dispersion_cm-1": {"(ζ, 0, 0)": {"ζ = 0": [0, 0, 0, 190, 227, 231, 236, 236, 245, 296, 298, 299, 335, 336, 375, 387, 397, 435, 440, 469, 470, 504, 547, 557, 562, 607, 615, 652, 696, 714], "ζ = 3/4*": [112, 127, 170, 182, 191, 201, 218, 238, 256, 287, 297, 310, 340, 346, 378, 386, 396, 424, 445, 472, 491, 501, 536, 544, 573, 599, 624, 645, 695, 709], "ζ = 3/2": [135, 151, 168, 184, 186, 190, 206, 223, 248, 266, 296, 317, 334, 356, 387, 394, 398, 421, 440, 483, 495, 510, 523, 538, 586, 599, 625, 645, 686, 702]}, "(ζ, ζ, 0)": {"ζ = 0": [0, 0, 0, 190, 227, 231, 236, 236, 245, 296, 298, 299, 335, 336, 375, 387, 397, 435, 440, 469, 470, 504, 547, 557, 562, 607, 615, 652, 696, 714], "ζ = 1/3*": [146, 155, 163, 170, 178, 193, 208, 234, 264, 287, 297, 305, 333, 338, 379, 396, 404, 427, 452, 464, 487, 506, 519, 524, 582, 597, 636, 649, 694, 706], "ζ = 1/2": [135, 151, 168, 184, 186, 190, 206, 223, 248, 266, 296, 317, 334, 356, 387, 394, 398, 421, 440, 483, 495, 510, 523, 538, 586, 599, 625, 645, 686, 702]}, "(0, 0, ζ)": {"ζ = 0": [0, 0, 0, 191, 231, 231, 236, 236, 237, 296, 296, 335, 335, 340, 375, 375, 405, 435, 435, 441, 504, 504, 532, 557, 557, 579, 652, 652, 681, 715], "ζ = 3/4*": [74, 75, 135, 192, 195, 197, 229, 254, 257, 294, 308, 318, 336, 345, 376, 381, 396, 431, 441, 449, 492, 500, 542, 565, 568, 577, 643, 646, 687, 715], "ζ = 3/2": [122, 122, 160, 160, 187, 201, 239, 267, 267, 278, 300, 300, 351, 351, 378, 378, 387, 440, 449, 449, 483, 483, 552, 575, 579, 579, 635, 635, 696, 712]}}, "density_of_states": {"bin_width_cm-1": 40, "percent_of_modes": [0, 1, 2, 5, 10, 8, 6, 8, 7, 8, 5, 7, 8, 5, 6, 5, 3, 7]}, "mean_frequency_cm-1": 389, "mean_frequency_by_element_cm-1": {"Ni": 239, "Fe": 241, "As": 302, "O": 478}, "debye_temperature_of_the_mean_frequency_K": 746, "widest_gap_cm-1": 24, "branch_groups": [{"branches": 14, "range_cm-1": [0, 356], "kinetic_energy_percent": {"Ni": 40, "O": 26, "Fe": 20, "As": 15}}, {"branches": 3, "range_cm-1": [369, 412], "kinetic_energy_percent": {"O": 76, "As": 16}}, {"branches": 9, "range_cm-1": [419, 607], "kinetic_energy_percent": {"O": 92}}, {"branches": 2, "range_cm-1": [615, 657], "kinetic_energy_percent": {"O": 95}}, {"branches": 2, "range_cm-1": [681, 715], "kinetic_energy_percent": {"O": 94}}], "zero_point_energy_meV_per_atom": 72.4, "vibrational_free_energy_meV_per_atom": {"50 K": 72, "100 K": 72, "200 K": 65, "298 K": 52, "600 K": -22, "1000 K": -176}, "vibrational_entropy_J_per_K_mol_atoms": {"50 K": 0.4, "100 K": 2.7, "200 K": 9.4, "298 K": 15.9, "600 K": 30.6, "1000 K": 42.7}, "isochoric_heat_capacity_J_per_K_mol_atoms": {"50 K": 1.4, "100 K": 5.8, "200 K": 13.9, "298 K": 18.4, "600 K": 22.9, "1000 K": 24.2}, "isochoric_specific_heat_at_298_K_J_per_g_K": 0.535, "mean_on_site_force_constant_N_per_m": {"Ni": 227, "Fe": 227, "As": 494, "O": 235}, "rms_displacement_along_one_axis_at_298_K_Å": {"Ni": 0.061, "Fe": 0.063, "As": 0.052, "O": 0.067}, "rms_displacement_along_one_axis_at_0_K_Å": {"Ni": 0.037, "Fe": 0.038, "As": 0.031, "O": 0.051}, "rms_displacement_by_axis_at_298_K_Å": {"Ni": {"c": 0.064, "perpendicular to c": 0.06}, "Fe": {"c": 0.064, "perpendicular to c": 0.062}, "As": {"c": 0.053, "perpendicular to c": 0.051}, "O": {"c": 0.07, "perpendicular to c": 0.065}}}, "structure": {"cell": {"a": 4.999, "c": 13.476}, "sites": [["Ni", "3a", 0, 0, 0], ["Ni", "3a", 0, 0, 0.4916], ["Fe", "3a", 0, 0, 0.2058], ["As", "3a", 0, 0, 0.6962], ["O", "9b", 0.0045, 0.3729, 0.4297], ["O", "9b", 0.0498, 0.6813, 0.2712]], "relaxed_in": "r²SCAN+U (U = 2.4 eV on Ni and 2.5 eV on Fe)", "starting_structure": "a calculated one from the Alexandria database"}, "ground_state": {"method": "r²SCAN+U", "program": "dft", "energy_above_hull_meV_per_atom": 53, "magnetic_order": "antiferromagnetic"}, "notes_on_the_results": {"notes": ["The zone's boundary is listed only where a wave doubles the cell. The softest mode there has 35% of its kinetic energy on Ni, 30% on As, 24% on O and 11% on Fe, and moves the atoms mostly perpendicular to c. Ni moves furthest.", "The forces are those of its calculated antiferromagnetic order at 0 K."]}, "run_times": {"this_property": ["r²SCAN+U single point, 93 runs (spin-polarised): from 25 s (20 atoms, 144 k-points) to 1.8 min (40 atoms, 72 k-points) on 16 vCPUs (AMD EPYC), summing to 99 min.", "PBEsol+U single point (20 atoms, 49 k-points, spin-polarised): 13 s on 4 vCPUs (AMD EPYC).", "PBEsol+U single point (20 atoms, 242 k-points, spin-polarised): 15 s on 16 vCPUs (AMD EPYC).", "PBEsol+U relaxation (20 atoms, 49 k-points, spin-polarised, 5 steps): 8 s on 16 vCPUs (AMD EPYC).", "PBEsol+U single point with band energies, 3 runs (20 atoms, 242 k-points, spin-polarised): from 15 s (bands at 48 k-points) to 23 s (bands at 30 k-points) on 16 vCPUs (AMD EPYC), summing to 57 s.", "PBEsol+U DFPT permittivity and Born charges with their ground state (20 atoms, 81 k-points, further k-points of its own for the field's response, spin-polarised): 38 s on 16 vCPUs (AMD EPYC).", "phonopy, phonon spectrum and thermal properties from given force constants (10 atoms): 7 s on 4 vCPUs (AMD EPYC).", "phonopy, phonon density of states from given force constants (10 atoms): 4 s on 4 vCPUs (AMD EPYC).", "phonopy, phonon dispersion from given force constants (10 atoms): 2 s on 4 vCPUs (AMD EPYC).", "Together these used 27 vCPU-hours."]}}